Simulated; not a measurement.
{"property": "adsorption energy", "adsorbate": "ZrCl4", "adsorbate_name": "zirconium tetrachloride", "adsorbate_formula": "Cl4Zr", "surface": "bare TiC(100)", "series": ["Adsorption of the compounds MCl4 on bare TiC(100), changing the central atom M", "Adsorption of ZrCl4 on the bare (100) faces of cubic nitrides and carbides, changing the compound"], "definition": "The energy of the slab with one adsorbate, less those of the relaxed clean slab and the free adsorbate, so that a negative one means binding. It has no zero-point, thermal or spin–orbit term.", "method": "Plane-wave PAW DFT, with a dipole correction and Gaussian smearing of 0.2 eV, extrapolated to none. r²SCAN+rVV10 relaxed the slabs at a cutoff of 570 eV with a shifted 2×2 mesh, and their energies are single points with a Γ-centred 3×3 mesh. rev-vdW-DF2 and vdW-DF2 each relaxed the lowest structure and its references again, with no search of its own (so a looser form may be lower in it) and with the slab scaled to its own lattice, at 510 eV (570 for vdW-DF2). The free adsorbate is in a box, at Γ with 0.01 eV of smearing. The DFT code's cutoffs are the middle of a smooth edge, and its single points have its search for lower electronic states. The slab's runs have no spin.", "slab": "The slab was cut from the bulk crystal, with 4 atomic layers. The lowest 2 are held at the bulk's places. Its cell has 52 Ti and 52 C, and one adsorbate on one side, which is 0.82 per nm².", "search": "The learned potential PET-MAD with D3 and another learned potential proposed poses from 208 starts and 48 further moves. DFT took a few steps in 6 trials, and went on to relax 2. The search was for the whole molecule, and didn't look for its reactions, whose products may lie much lower. Starts were put in contact, so a barrier may lie between the gas and a structure here.", "known_errors": "Against 5 measured energies of small molecules on RuO₂, IrO₂ and TiN, r²SCAN+rVV10 failed our check. It missed them by 0.47 eV on average (41% of their mean), mostly binding too strongly. The other methods' errors in the energies were 31% in rev-vdW-DF2, 17% in vdW-DF2 and 36% in RPBE. None of those adsorbates had Cl or Zr. Against the RPA on its own structures, on Cu, Ru, Mo and TiN, r²SCAN+rVV10 bound molecules more strongly by 0.42 eV on average (44%, in 38 cases), and atoms and radicals by 0.45 eV (12%, in 17). rev-vdW-DF2 did so by 21% and 13%. In 70 random cases, two searches that were at least as thorough as this one differed by over 0.05 eV in five (by up to 1.2 eV, or about 50%), and in a sixth only one of them found a minimum with the molecule whole. So a lower structure is missed in a few per cent or more. In 25 cases, 1.3 to 2 times the area moved the energy by 0.02 eV on average (1%), and 0.19 at most. On ten metallic faces two more held layers moved CO's and O's energies by 0.06 eV on average (2%), and by 0.13 at most.", "adsorption_energy_eV": {"r²SCAN+rVV10": -2.87, "rev-vdW-DF2": -2.62, "vdW-DF2": -2.03}, "agreement": "The 3 functionals agree on the sign. They span 0.84 eV, or 29% of r²SCAN+rVV10's value.", "log10_of_the_desorption_rate_per_s": {"about": "Only an estimate, which takes the binding energy for the barrier. Its prefactor of 1e16 per second is assumed, and could be off by two or three powers of ten. Each 0.1 eV of error in the energy is about another, and r²SCAN+rVV10 mostly binds too strongly, so the true rate is probably higher, and may lie outside the range. A reaction may come first.", "150 °C": {"r²SCAN+rVV10": -18, "range_over_the_functionals": [-18, -8]}, "300 °C": {"r²SCAN+rVV10": -9, "range_over_the_functionals": [-9, -2]}}, "in_r²SCAN+rVV10": {"geometry": {"about": "A bond here is a distance within 0.4 Å of the sum of two covalent radii, or 0.3 Å with H.", "binding": "Its Zr is bonded to 1 C of the surface; 4 of its Cl are each bonded to 1 Ti of the surface.", "bonds_to_the_surface": {"adsorbate Zr (which had bonds to 4 Cl) to surface C (which had bonds to 5 Ti)": {"ang": [2.11], "bond_index_ICOBI": [1.11]}, "adsorbate Cl (which had bonds to 1 Zr) to surface Ti (which had 5 C among its neighbours)": {"ang": [2.64, 2.64, 2.65, 2.65], "bond_index_ICOBI": [0.28, 0.28, 0.27, 0.27]}}, "height_of_its_lowest_Zr_over_the_outermost_C_and_Ti_ang": 2.34, "its_most_changed_bonds_free_and_adsorbed_ang": {"Zr–Cl": [[2.323, 2.456], [2.323, 2.456], [2.323, 2.455], [2.324, 2.455]]}, "largest_move_in_the_slab_but_for_H_ang": {"C": 0.19}, "shortest_distance_to_its_periodic_images_ang": 6.31}, "parts_of_the_energy_eV": {"straining_the_slab": 0.49, "straining_the_adsorbate": 2.36, "between_its_periodic_images_without_the_slab": 0.0, "joining_the_two_in_those_shapes": -5.72}, "rVV10's_term_within_the_whole_eV": -0.69, "bader_charges_e": {"net_on_the_adsorbate's_atoms": -0.52, "at_its_closest_bonds_before_and_after": {"adsorbate Zr (which had bonds to 4 Cl)": [2.35, 2.2], "surface C (which had bonds to 5 Ti)": [-1.74, -1.89], "adsorbate Cl (which had bonds to 1 Zr)": [-0.59, -0.68], "surface Ti (which had 5 C among its neighbours)": [1.78, 1.8]}}, "dipole_of_the_free_adsorbate_debye": 0.01, "work_function_clean_and_covered_eV": [4.51, 5.04], "d_band_centre_of_the_clean_site_from_the_fermi_level_eV": {"Ti": 1.78}, "vibrations": {"about": "Harmonic and unscaled. The slab is fixed but for atoms bonded to the adsorbate (unless 6.5 or more times as heavy as their partner), so some modes are partly the slab's. The zero-point change is with all of it fixed. The adsorbed list has only modes with over 12% of their kinetic energy on the adsorbate, so it may lack the Zr–C stretching against the surface, in which mostly the slab's lighter atom moves. Modes against the surface are rough, and those under 100 cm⁻¹ aren't listed.", "free_per_cm": [425, 423, 422, 373, 105, 104, 104], "adsorbed_per_cm": [348, 348, 318, 315, 314, 290, 271, 257, 197, 152, 152, 152, 140, 130, 123, 123], "change_of_zero_point_energy_on_adsorption_eV": 0.04}, "structure": {"about": "In Å, from the slab's nearest atom, with z along the outward normal.", "cell_ang": [[11.016, 0.0, 0.0], [0.0, 11.016, 0.0], [0.0, 0.0, 28.0]], "adsorbate": ["Zr 0.00 0.00 2.11", "Cl 2.39 0.47 2.42", "Cl 0.47 -2.39 2.43", "Cl -2.39 -0.47 2.43", "Cl -0.47 2.39 2.43"], "nearest_atoms_of_the_slab": ["C 0.00 0.00 0.00", "Ti 2.19 0.44 -0.21", "Ti -2.19 -0.44 -0.21", "Ti 0.44 -2.19 -0.21", "Ti -0.44 2.19 -0.21", "C 4.26 0.85 -0.22", "C -0.85 4.26 -0.22", "C 0.85 -4.26 -0.22", "C -4.26 -0.85 -0.22", "C 2.57 -1.72 -0.23", "C 1.72 2.57 -0.23", "C -2.57 1.72 -0.23", "C -1.72 -2.57 -0.23"]}}, "as_the_other_functionals_relaxed_it": {"rev-vdW-DF2": {"lattice_longer_by_percent": 0.0, "bond_from_its_Zr_to_C_ang": 2.12}, "vdW-DF2": {"lattice_longer_by_percent": 2.0, "bond_from_its_Zr_to_C_ang": 2.14}}, "orbital_levels_from_the_vacuum_eV": {"about": "An empty level within 1.2 eV of the vacuum is left out.", "r²SCAN+rVV10": {"free_adsorbate": {"highest_filled": -8.67, "lowest_empty": -3.37}}}, "runs_below": "They are those on the slab with its adsorbate, and any that ran out of memory. The references' had like inputs, and are left out with their warnings. The first steps were stopped after six on purpose, which the DFT code can call a failure.", "run_times": ["relaxations with a learned potential, and not DFT (109 atoms): 33 s on one shared H100.", "search for poses with the learned potential PET-MAD-S 1.6.0 and D3 (109 atoms): 741 s on 16 vCPUs (AMD EPYC).", "r²SCAN+rVV10 first steps from several poses in the DFT code, 2 runs (109 atoms): 553 to 1,402 s each on 8 vCPUs (AMD EPYC, Intel Xeon).", "r²SCAN+rVV10 relaxation (109 atoms): 247 s on 8 vCPUs (AMD EPYC).", "r²SCAN+rVV10 forces at displaced structures, for vibrations, in the DFT code (109 atoms): 3,864 s on 8 vCPUs (AMD EPYC).", "r²SCAN+rVV10 single point (109 atoms): 403 s on 16 vCPUs (AMD EPYC).", "rev-vdW-DF2 relaxation (109 atoms): 89 s on 8 vCPUs (AMD EPYC).", "rev-vdW-DF2 single point (109 atoms): 198 s on 16 vCPUs (Intel Xeon).", "vdW-DF2 relaxation (109 atoms): 185 s on 8 vCPUs (AMD EPYC).", "vdW-DF2 single point (109 atoms): 129 s on 16 vCPUs (Intel Xeon).", "run in the DFT code that needed more memory: 390 s on 8 vCPUs (AMD EPYC)."]}